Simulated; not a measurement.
{"formula": "Cu2MnSb", "space_group": "P4/mmm", "property": "magnetic ground state among collinear orders", "method": {"name": "r²SCAN", "program": "dft", "known_error": "On metals of V to Ni other than oxides and halides in our tests, it told rightly whether a magnet has a net moment or is an antiferromagnet in 82 of 96, made strong magnets' net moments 14% too large on average, and gave moments to 13 of 22 that have no magnetic order. Its competing phases and elements may have used any of our builds. Put on one zero, their energies agreed within 0.13 meV per atom in nine of ten, but about one magnetic run in fifty ended in another state."}, "notes": ["The moments are spins alone, and a site's is that within a sphere whose radius is about 0.4 of its atom's shortest bond.", "The values with spin–orbit coupling rest on a further run, with no atom moved and the spins started along c. All the others leave it out.", "Plain r²SCAN's moments in the antiferromagnetic metals that we tested were about right where the measured ones are large, but 1 to 2 μB too high where those are about 2 μB or less. Plain r²SCAN also gives moments, small or large, to many metals that have no magnetic order."], "caution": "Some of these results are doubtful; see the notes after them.", "values": {"magnetic_order": "antiferromagnetic", "kind_of_order_is_decided_in_this_method": true, "net_moment_μB_per_formula_unit": 0.0, "site_moments_μB": {"Mn": [3.88, -3.88]}, "with_spin_orbit": {"sizes_of_spin_moments_μB": {"Mn": 3.87}}, "without_it_on_the_same_k_points": {"sizes_of_spin_moments_μB": {"Mn": 3.87}}, "list_of_orders": [{"order": "the ground state's order (spins opposed in none of the Mn–Mn pairs at 3.92 Å and all at 3.94 Å)", "energy_meV_per_magnetic_atom": -6.7}, {"order": "spins opposed in half of the Mn–Mn pairs at 3.92 Å and none at 3.94 Å", "energy_meV_per_magnetic_atom": -3.7}, {"order": "parallel spins", "energy_meV_per_magnetic_atom": 0}, {"order": "spins opposed in all of the Mn–Mn pairs at 3.92 Å and none at 3.94 Å", "energy_meV_per_magnetic_atom": 20}]}, "structure": {"cell": {"a": 3.931, "c": 3.929}, "sites": [["Cu", "2e", 0, 0.5, 0.5], ["Mn", "1a", 0, 0, 0], ["Sb", "1c", 0.5, 0.5, 0]], "relaxed_in": "r²SCAN", "starting_structure": "a calculated one from the Alexandria database"}, "ground_state": {"method": "r²SCAN", "program": "dft", "energy_above_hull_meV_per_atom": 139}, "notes_on_the_results": {"notes": ["By their coarse meshes of k-points, the list's energies can be several meV off.", "Spins are opposed in 2/3 of the Mn–Mn pairs at 3.93 Å and in 2/3 at 5.56 Å. The spins form alternating (110) layers, 2.8 Å apart.", "This is the lowest state found from seven collinear starts. The list's distances and energies, per Mn, are from rougher runs with fewer k-points, on the structure relaxed from parallel spins. With the two compared states relaxed and with the full k-points, this state lies 5.0 meV per Mn below parallel spins. The list leaves out further states, from +55 up."]}}